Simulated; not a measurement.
{"formula": "Ba2Cd2As3", "space_group": "C2/m", "property": "relaxed structure and formation energy", "method": {"name": "r²SCAN+rVV10", "program": "dft", "known_error": "On compounds with a large volume per atom in our tests, it missed measured formation enthalpies by 0.06 eV per atom and volumes by 1.7% on average. Its competing phases and elements may have used any of our builds. Put on one zero, their energies agreed within 0.13 meV per atom in nine of ten, but about one magnetic run in fifty ended in another state."}, "notes": ["A learned potential took the relaxation's first steps, and DFT finished it. No distortion of lower symmetry was looked for, except any that an order of spins or orbitals brings, so the crystal may be unstable against one.", "The hull is built from a list of measured and predicted phases of these elements, in the same method. Most of those were relaxed by a learned potential and then loosely by DFT, which in a few left the potential's cell as it was.", "A label such as Ba1 counts that element's sites, in the structure's order.", "The formation energy is relative to bcc Ba, hcp Cd and grey As.", "Our list of phases has no other structure of this formula, so none was compared."], "caution": "Some of these results are doubtful; see the notes after them.", "structure": {"cell": {"a": 17.216, "b": 4.56, "c": 12.747, "beta": 126.73}, "sites": [["Ba", "4i", 0.1077, 0, 0.4521], ["Ba", "4i", 0.2314, 0, 0.8318], ["Cd", "4i", 0.0893, 0, 0.1512], ["Cd", "4i", 0.4584, 0, 0.1855], ["As", "4i", 0.1156, 0, 0.9607], ["As", "4i", 0.3482, 0, 0.7005], ["As", "4i", 0.4278, 0, 0.383]], "relaxed_in": "r²SCAN+rVV10", "before_relaxation": {"source": "a measured one from the Crystallography Open Database", "space_group": "C2/m", "cell": {"a": 17.188, "b": 4.547, "c": 12.725, "beta": 126.64}, "sites": [["Ba", "4i", 0.1078, 0, 0.4524], ["Ba", "4i", 0.2311, 0, 0.8317], ["Cd", "4i", 0.0893, 0, 0.1516], ["Cd", "4i", 0.4591, 0, 0.1848], ["As", "4i", 0.1159, 0, 0.9613], ["As", "4i", 0.3476, 0, 0.6997], ["As", "4i", 0.4278, 0, 0.3826]]}}, "values": {"formation_energy_eV_per_atom": -0.968, "energy_above_hull_meV_per_atom": 0, "cohesive_energy_eV_per_atom": 3.3, "band_gap_eV": 0.33, "gap_is_direct": true, "least_direct_gap_eV": 0.33, "density_g_per_cm3": 6.0, "volume_Å3_per_atom": 28.64, "magnetic_order": "none", "dimensions_of_bonding": 3, "is_polar": false, "nearest_neighbours_Å": {"As–As": 2.49, "Cd–As": 2.72, "Ba–As": 3.25}, "neighbours": {"Ba1": "7 As (2 at 3.36, 3 at 3.39 and 2 at 3.51 Å)", "Ba2": "6 As at 3.25 to 3.35 Å [BaAs₆ octahedron, angles 86 to 93°]", "Cd1": "4 As (1 at 2.72, 2 at 2.74 and 1 at 2.91 Å) and 3 Cd (1 at 3.18 and 2 at 3.41 Å) [CdAs₄ tetrahedron, angles 101 to 114°]", "Cd2": "4 As (1 at 2.72, 2 at 2.73 and 1 at 2.86 Å) and 2 Cd at 3.41 Å [CdAs₄ tetrahedron, angles 107 to 113°]", "As1": "4 Cd (1 at 2.72, 2 at 2.73 and 1 at 2.91 Å) and 3 Ba (1 at 3.25 and 2 at 3.29 Å)", "As2": "3 Cd (1 at 2.72 and 2 at 2.74 Å) and 4 Ba (1 at 3.30, 2 at 3.36 and 1 at 3.39 Å)", "As3": "1 As at 2.49 Å, 1 Cd at 2.86 Å (As–As–Cd 118°) and 6 Ba (2 at 3.35, 2 at 3.39 and 2 at 3.51 Å)"}, "shortest_distances_of_other_pairs_Å": {"Ba–Cd": 3.59, "Ba–Ba": 3.95}, "lowest_mixture_of_other_formulas": [{"formula": "Ba3Cd2As4", "space_group": "C2/m", "share_of_atoms": 0.643, "formation_energy_eV_per_atom": -1.058, "structure_is_from": "the Materials Project"}, {"formula": "BaCd2As2", "space_group": "P-3m1", "share_of_atoms": 0.357, "formation_energy_eV_per_atom": -0.803, "structure_is_from": "the Materials Project"}], "energy_above_that_mixture_meV_per_atom": -1}, "measured": ["Measured at 170 K: a = 17.188 Å, b = 4.547 Å, c = 12.725 Å and β = 126.64° (Saparov et al., Dalton Transactions, 2009; COD 7024287). The relaxed volume is 0.5% larger. In the measured cell, the relaxed fractional coordinates put every atom within 0.02 Å of its measured place.", "Measured: volume 28.50 Å³/atom (170 K, diffraction)."], "notes_on_the_results": {"notes": ["With a gap as narrow as this crystal's, r²SCAN+rVV10 can put the wrong valley lowest, as it does in Ge.", "Through its 7 As, Ba1 shares faces with 4 Ba, edges with 5 Ba and 3 Cd, and corners with 6 Ba and 7 Cd. Through its 6 As, Ba2 shares a face with 1 Ba, edges with 5 Ba and 5 Cd, and corners with 6 Ba (Ba–As–Ba 127 to 145°) and 7 Cd. Through its 4 As, Cd1 shares edges with 3 Ba and 3 Cd, and corners with 8 Ba and 4 Cd (Cd–As–Cd 110 to 113°). Through its 4 As, Cd2 shares edges with 5 Ba and 2 Cd, and corners with 6 Ba and 4 Cd (Cd–As–Cd 110 to 113°).", "The relaxed crystal is itself among the listed phases, one from the Materials Project, and the Materials Project or the COD lists a sample in its space group.", "No moments survive from a start with parallel spins.", "The band gap is direct, at the zone-boundary point k = (1, 0, 0). The valence bands are as high at a point near k = (0.6, 0, 0.15), to within 0.01 eV. Here k is in the reciprocal axes of the conventional cell.", "In r²SCAN+rVV10, a gap as narrow as this crystal's is often half the real one, or less."]}, "run_times": {"relaxation_and_ground_state": ["r²SCAN+rVV10 single point (14 atoms, 24 k-points, spin-polarised): 37 s on 4 vCPUs (AMD EPYC).", "r²SCAN+rVV10 single point, 2 runs (14 atoms): 15 s (160 k-points) and 15 s (108 k-points) on 16 vCPUs (AMD EPYC).", "r²SCAN+rVV10 relaxation (14 atoms, 54 k-points, 5 steps): 13 s on 16 vCPUs (AMD EPYC).", "r²SCAN+rVV10 single point with band energies, 2 runs (14 atoms, 81 k-points): 12 s (bands at 31 k-points) and 17 s (bands at 115 k-points) on 16 vCPUs (AMD EPYC).", "Together these used 22 vCPU-minutes."]}}